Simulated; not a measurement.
{"material": "amorphous SiO₂/largely crystalline HfO₂ with an oxide layer of 50% Mo and 50% Pm", "family": "dipole layers between amorphous silica and largely crystalline hafnia", "design": {"dopant": "Mo", "codopant": "Pm", "share": 50}, "added_cations_1e14_per_cm2": {"Mo": 3.63, "Pm": 3.63}, "method": "Learned potentials made this structure. NEP89 quenched the two films, and PET-MAD relaxed them, and then, with every mass set to 25 u, melted the middle of the stack at 5000 K, held it at 3200 K for 4.5 ps, cooled it to 1400 K in 9 ps and then to 100 K, and relaxed it. r²SCAN in our DFT code at 500 eV (PAW, Γ point, dipole correction) then relaxed it for up to 12 steps, towards 0.12 eV/Å. Atoms tagged 0 stayed where the potentials put them, and those tagged 2 moved as one body. The undoped stacks' and crystalline oxides' values were calculated beforehand in our DFT code, with the same PAW files. A threshold shift is the vacuum step of a blank, which is the same stack with a layer of HfO₂, less this stack's. The learned potential is poor for open 4f shells, so it melted La in place of Pm, and only the DFT relaxation tells the two apart. There Pm is trivalent, with its 4f electrons held in the core, so their levels are left out of the gap.", "check_against_measurements": "This method missed its check: for six elements, differences between mean shifts were 0.32 V off, where 0.25 was allowed and predicting no change gives 0.44. That supports a large change's direction, and not its size. The other quantities are unchecked. No measured shift was compared for Mo. No measured shift was compared for Pm.", "limits": "There is no silicon channel, gate metal or fixed charge, and the layer was put at the interface by hand. The potentials have no explicit long-range electrostatics. PET-MAD's energies favour large dipoles more than r²SCAN's do, so it probably exaggerates differences between layers. The slab's free faces can set its gap. The melt's height is fixed by an assumed volume for each oxide, which the added thickness mostly repeats.", "note": "This is one small glass. Its step scatters from glass to glass by 0.6 to 1.2 V, depending on the layer, so only the mean of many is a prediction. A state's shares are as our DFT code divides it among the atoms, and another division would give other shares.", "caution": "Some of these results are doubtful; see the notes after them.", "zero_of_the_shifts": "The blank only adds HfO₂ to HfO₂, which should shift nothing, yet its vacuum step lies 0.26 ± 0.05 V from that of the stack with no layer, for an unknown cause. So the zero of these shifts is unsure by about that much, and those from the blank were mostly more negative than the measured ones.", "threshold_shift_of_all_cells_V": {"mean": -0.366, "standard_error": 0.074, "cells": 124, "mean_from_the_stack_with_no_layer": -0.095}, "r2SCAN": {"vacuum_step_hafnia_less_silica_eV": -1.489, "slab_gap_eV": 1.2, "highest_filled_state_shares": {"O": 0.93, "Si": 0.07, "Hf": 0.0, "Pm": 0.0, "Mo": 0.0}, "lowest_empty_state_shares": {"O": 0.37, "Si": 0.0, "Hf": 0.05, "Pm": 0.0, "Mo": 0.59}, "threshold_shift_V": 0.072, "largest_force_left_eV_per_angstrom": 0.117, "dopants": {"Mo": {"effective_coordination_number": 4.21, "oxygen_bond_angstrom": 1.809, "share_of_its_oxygens_on_Si": 0.05, "share_of_its_oxygens_on_Hf": 0.58}, "Pm": {"effective_coordination_number": 5.14, "oxygen_bond_angstrom": 2.35, "share_of_its_oxygens_on_Si": 0.48, "share_of_its_oxygens_on_Hf": 0.35}}, "Si_O_Si_bridges": 44, "oxygens_on_one_Si": 8, "O_O_bonds": 0}, "structure_from_the_learned_potentials": {"cell_angstrom": [10.5, 10.5, 30.0], "elements": "O O O O O O Si O O O O O Si Si O O Si O O Si O O Si Si O O O Si O Si Si O O O O O Si O O O Si O O Si Si Si O Si Si Si Si Si O O Si Si O O O O O Si O O Si O O O O O O O Hf O Hf Hf O Hf Hf Hf O Hf O O O O O O O Hf Hf O Hf Hf O O O O Hf O O O Hf O O O O Hf O O O O O Hf O O O Hf Hf Hf O Hf O O O Hf Hf O O O O O O O O O O Hf Hf O O O Hf O O Pm Mo O O O Pm O Mo Mo O O O O O O O O O O O Pm Mo O O Pm", "tags": "11011101000011110100001111110101011001101010001011111001111110011000000121112121222212212121211121221121211211122111211112222122112212222121112211111111111111111111111111", "positions_angstrom": [[8.715, 10.19, 13.357], [2.314, 0.106, 12.461], [5.738, 10.232, 6.217], [8.129, 9.36, 10.982], [1.946, 6.148, 17.231], [4.682, 1.679, 13.006], [6.43, 6.566, 7.445], [3.586, 4.507, 9.194], [1.25, 0.537, 7.33], [0.655, 1.933, 5.21], [3.642, 8.702, 6.655], [6.142, 5.999, 8.967], [6.465, 3.93, 16.123], [5.122, 6.836, 9.907], [10.045, 1.338, 9.009], [4.442, 1.237, 10.476], [0.728, 7.141, 7.846], [2.186, 1.856, 9.421], [9.621, 7.134, 5.3], [8.644, 1.46, 8.184], [10.139, 5.967, 7.604], [3.02, 0.403, 5.537], [5.421, 1.742, 14.45], [9.001, 0.005, 11.781], [7.012, 4.625, 19.264], [7.736, 2.446, 9.142], [10.083, 6.242, 11.66], [3.37, 4.836, 10.673], [0.461, 9.756, 5.104], [7.06, 8.293, 11.534], [0.999, 1.764, 8.367], [4.604, 5.95, 11.2], [2.16, 6.698, 7.194], [0.83, 7.222, 9.46], [8.499, 4.218, 11.003], [4.944, 6.432, 6.731], [1.363, 0.512, 5.714], [8.46, 1.518, 11.49], [7.534, 6.711, 11.707], [7.773, 0.113, 7.958], [3.298, 0.659, 9.486], [8.379, 9.39, 5.788], [6.568, 0.65, 14.433], [7.14, 9.61, 6.845], [4.124, 10.233, 6.595], [3.674, 7.267, 7.366], [6.553, 8.751, 13.025], [10.28, 2.947, 6.195], [0.983, 6.771, 11.004], [8.691, 5.523, 11.968], [1.559, 9.708, 11.394], [7.774, 2.785, 10.72], [7.414, 8.937, 15.471], [0.056, 8.493, 7.251], [9.87, 8.713, 5.798], [4.773, 2.379, 11.535], [0.03, 10.314, 11.344], [1.457, 8.127, 11.756], [1.515, 5.96, 14.383], [3.696, 3.595, 11.775], [4.213, 1.572, 15.497], [9.252, 5.818, 6.247], [8.962, 2.128, 6.733], [5.798, 8.17, 10.558], [7.334, 9.746, 14.124], [9.746, 4.379, 5.604], [3.961, 7.389, 8.961], [6.796, 8.162, 7.508], [7.65, 5.815, 6.653], [4.055, 0.388, 8.088], [0.745, 3.134, 7.51], [2.443, 9.875, 10.011], [5.265, 6.669, 23.365], [0.069, 4.552, 19.111], [5.262, 5.724, 19.582], [8.815, 5.71, 19.469], [5.264, 2.785, 24.839], [7.07, 8.283, 20.776], [3.514, 4.081, 24.469], [3.654, 2.482, 17.291], [1.765, 2.785, 24.841], [7.016, 9.332, 24.466], [0.015, 0.302, 23.08], [7.014, 2.831, 22.884], [8.715, 9.471, 20.98], [5.267, 8.037, 24.836], [5.264, 10.477, 24.891], [3.526, 4.649, 19.132], [3.512, 2.83, 22.884], [1.771, 5.862, 19.401], [3.514, 9.331, 24.466], [8.819, 4.268, 20.966], [7.012, 4.081, 24.468], [0.061, 3.173, 20.771], [4.134, 5.936, 15.087], [10.462, 7.104, 19.219], [3.514, 0.303, 23.077], [2.115, 9.408, 17.886], [8.762, 6.667, 23.366], [0.018, 8.082, 22.88], [5.047, 1.025, 18.0], [8.818, 1.769, 21.26], [0.015, 9.329, 24.468], [1.73, 1.738, 21.226], [3.516, 5.554, 23.079], [1.782, 9.499, 20.91], [6.935, 9.8, 19.168], [1.764, 6.667, 23.364], [10.468, 1.843, 19.243], [9.298, 6.941, 14.892], [5.225, 4.221, 20.999], [8.765, 8.036, 24.837], [8.764, 10.478, 24.896], [7.064, 3.218, 20.792], [7.929, 3.394, 16.43], [3.053, 2.175, 19.179], [0.015, 2.829, 22.886], [8.804, 0.522, 19.585], [0.037, 8.398, 20.76], [3.39, 3.251, 20.8], [7.082, 7.125, 19.121], [5.266, 1.418, 23.366], [3.516, 8.08, 22.882], [1.764, 5.227, 24.892], [5.264, 5.227, 24.893], [3.541, 8.465, 20.794], [1.764, 1.417, 23.368], [8.766, 2.786, 24.841], [3.743, 10.235, 19.622], [1.761, 6.994, 21.156], [8.761, 5.227, 24.895], [7.013, 5.553, 23.079], [1.749, 4.377, 20.971], [7.018, 8.082, 22.881], [1.764, 8.036, 24.835], [7.017, 0.305, 23.078], [1.765, 10.476, 24.894], [1.74, 0.472, 19.398], [0.013, 4.081, 24.47], [8.858, 5.946, 17.297], [5.36, 6.901, 21.225], [8.748, 6.916, 21.195], [8.766, 1.418, 23.369], [0.012, 5.553, 23.081], [5.404, 9.458, 21.048], [5.798, 5.601, 13.455], [8.857, 5.442, 15.551], [0.178, 8.802, 16.102], [3.635, 7.143, 19.309], [5.194, 1.632, 21.082], [9.981, 2.298, 16.872], [5.233, 3.766, 17.123], [5.511, 0.435, 19.612], [1.477, 9.97, 16.311], [6.778, 5.478, 15.618], [7.053, 1.762, 19.432], [1.864, 1.257, 17.291], [2.019, 5.557, 11.227], [8.817, 0.455, 17.54], [10.45, 9.823, 19.263], [5.967, 3.288, 14.631], [10.212, 4.333, 15.41], [0.495, 0.881, 15.274], [6.258, 3.005, 11.337], [2.499, 3.646, 15.919], [2.212, 1.587, 13.982], [2.493, 5.485, 15.668], [8.207, 5.038, 13.448], [2.701, 9.823, 15.101], [8.67, 8.582, 17.213]]}, "structure_after_r2SCAN": {"cell_angstrom": [10.5, 10.5, 30.0], "elements": "O O O O O O Si O O O O O Si Si O O Si O O Si O O Si Si O O O Si O Si Si O O O O O Si O O O Si O O Si Si Si O Si Si Si Si Si O O Si Si O O O O O Si O O Si O O O O O O O Hf O Hf Hf O Hf Hf Hf O Hf O O O O O O O Hf Hf O Hf Hf O O O O Hf O O O Hf O O O O Hf O O O O O Hf O O O Hf Hf Hf O Hf O O O Hf Hf O O O O O O O O O O Hf Hf O O O Hf O O Pm Mo O O O Pm O Mo Mo O O O O O O O O O O O Pm Mo O O Pm", "tags": "11011101000011110100001111110101011001101010001011111001111110011000000121112121222212212121211121221121211211122111211112222122112212222121112211111111111111111111111111", "positions_angstrom": [[9.013, 10.014, 13.259], [2.335, 0.101, 12.514], [5.738, 10.232, 6.217], [8.296, 9.206, 10.91], [2.558, 6.083, 17.199], [4.898, 1.618, 13.002], [6.43, 6.566, 7.445], [3.808, 4.31, 9.355], [1.25, 0.537, 7.33], [0.655, 1.933, 5.21], [3.642, 8.702, 6.655], [6.142, 5.999, 8.967], [6.866, 3.864, 16.069], [5.158, 6.867, 9.912], [10.046, 1.347, 9.002], [4.508, 1.354, 10.461], [0.728, 7.141, 7.846], [2.188, 1.846, 9.419], [9.621, 7.134, 5.3], [8.644, 1.46, 8.184], [10.139, 5.967, 7.604], [3.02, 0.403, 5.537], [5.774, 1.616, 14.377], [9.168, -0.126, 11.676], [7.492, 4.894, 19.264], [7.738, 2.419, 9.157], [10.231, 6.222, 11.62], [3.544, 4.82, 10.775], [0.461, 9.756, 5.104], [7.223, 8.153, 11.49], [0.999, 1.764, 8.367], [4.715, 5.994, 11.238], [2.16, 6.698, 7.194], [0.894, 7.227, 9.45], [8.738, 4.097, 10.959], [4.944, 6.432, 6.731], [1.363, 0.512, 5.714], [8.549, 1.38, 11.444], [7.648, 6.544, 11.6], [7.773, 0.113, 7.958], [3.363, 0.716, 9.499], [8.379, 9.39, 5.788], [6.889, 0.51, 14.262], [7.14, 9.61, 6.845], [4.124, 10.233, 6.595], [3.674, 7.267, 7.366], [6.834, 8.578, 13.016], [10.28, 2.947, 6.195], [1.127, 6.761, 10.981], [8.884, 5.432, 11.899], [1.695, 9.683, 11.394], [7.918, 2.709, 10.732], [7.756, 8.879, 15.456], [0.056, 8.493, 7.251], [9.87, 8.713, 5.798], [4.922, 2.412, 11.571], [0.171, 10.23, 11.162], [1.63, 8.097, 11.745], [1.875, 5.914, 14.421], [3.954, 3.679, 11.97], [4.632, 1.376, 15.484], [9.252, 5.818, 6.247], [8.962, 2.128, 6.733], [5.921, 8.154, 10.549], [7.65, 9.584, 14.055], [9.746, 4.379, 5.604], [3.961, 7.389, 8.961], [6.796, 8.162, 7.508], [7.65, 5.815, 6.653], [4.055, 0.388, 8.088], [0.745, 3.134, 7.51], [2.634, 9.887, 10.066], [5.78, 6.954, 23.38], [0.569, 4.823, 19.098], [5.759, 5.994, 19.636], [9.333, 5.977, 19.432], [5.779, 3.07, 24.853], [7.6, 8.549, 20.806], [4.029, 4.366, 24.483], [4.1, 2.39, 17.222], [2.28, 3.07, 24.855], [7.531, 9.617, 24.48], [0.53, 0.587, 23.094], [7.53, 3.116, 22.898], [9.223, 9.744, 21.033], [5.782, 8.322, 24.851], [5.78, 10.762, 24.905], [4.062, 4.951, 19.266], [4.028, 3.115, 22.898], [2.282, 6.093, 19.392], [4.03, 9.616, 24.48], [9.32, 4.553, 20.946], [7.528, 4.366, 24.483], [0.549, 3.446, 20.755], [4.53, 5.699, 14.898], [10.963, 7.357, 19.234], [4.03, 0.588, 23.091], [2.498, 9.4, 18.056], [9.278, 6.952, 23.381], [0.533, 8.366, 22.894], [5.568, 1.081, 17.991], [9.327, 2.059, 21.271], [0.53, 9.614, 24.482], [2.225, 2.01, 21.216], [4.031, 5.838, 23.094], [2.279, 9.754, 21.001], [7.453, 10.03, 19.209], [2.279, 6.952, 23.378], [10.911, 2.144, 19.195], [9.682, 6.891, 14.68], [5.754, 4.497, 21.066], [9.28, 8.321, 24.852], [9.279, 10.763, 24.91], [7.565, 3.504, 20.806], [8.304, 3.369, 16.502], [3.567, 2.449, 19.138], [0.531, 3.114, 22.901], [9.297, 0.773, 19.627], [0.549, 8.646, 20.778], [3.914, 3.511, 20.794], [7.655, 7.433, 19.106], [5.781, 1.703, 23.38], [4.031, 8.365, 22.896], [2.28, 5.512, 24.906], [5.779, 5.512, 24.907], [4.029, 8.721, 20.801], [2.28, 1.702, 23.382], [9.281, 3.071, 24.855], [4.207, 10.494, 19.682], [2.292, 7.254, 21.152], [9.276, 5.512, 24.909], [7.528, 5.838, 23.093], [2.238, 4.626, 20.964], [7.533, 8.366, 22.895], [2.279, 8.32, 24.85], [7.532, 0.59, 23.092], [2.281, 10.761, 24.908], [2.243, 0.721, 19.486], [0.529, 4.366, 24.484], [9.21, 6.206, 17.237], [5.888, 7.196, 21.247], [9.252, 7.183, 21.204], [9.282, 1.703, 23.384], [0.528, 5.838, 23.095], [5.914, 9.749, 21.066], [6.114, 5.27, 13.305], [9.181, 5.537, 15.536], [0.388, 8.746, 16.42], [4.181, 7.432, 19.302], [5.638, 1.906, 21.097], [10.408, 2.392, 16.877], [5.584, 3.738, 17.026], [6.008, 0.67, 19.663], [1.719, 9.891, 16.545], [7.138, 5.394, 15.505], [7.501, 1.994, 19.489], [2.315, 1.228, 17.372], [2.143, 5.526, 11.191], [9.258, 0.59, 17.599], [10.967, 10.13, 19.367], [6.38, 3.136, 14.592], [10.517, 4.386, 15.502], [0.805, 0.845, 15.479], [6.436, 3.028, 11.424], [2.852, 3.491, 15.828], [2.595, 1.294, 14.225], [2.924, 5.352, 15.606], [8.459, 4.953, 13.382], [2.881, 9.676, 15.263], [8.802, 8.817, 17.319]]}, "notes_on_the_results": {"known_limit": "Where our DFT code holds a lanthanide's 4f shell in the core, it uses pslibrary's PAW files with an added f projector. That projector was set by agreement with VASP, so a repeat in VASP isn't wholly independent. "}, "run_times": ["melt and quench of 2 cells with the learned potential PET-MAD, 64 runs (170 atoms): 2,472 to 7,018 s each on 4 vCPUs (AMD EPYC, Intel Xeon).", "r²SCAN relaxation in our DFT code, 126 runs (170 atoms): 130 to 1,284 s each on 16 vCPUs (AMD EPYC, Intel Xeon).", "HSE06 single point in our DFT code, 4 runs (170 atoms): 498 to 1,972 s each on 16 vCPUs (AMD EPYC, Intel Xeon)."]}